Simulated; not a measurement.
{"formula": "SrNiTeO6", "space_group": "P312", "property": "lattice thermal conductivity", "of": {"temperature_K": 300}, "method": {"name": "the phonons' Boltzmann equation with three-phonon, four-phonon and isotope scattering, and wave-like tunnelling between branches, on forces from r²SCAN+U", "program": "The DFT code, phono3py 4.13 and FourPhonon 1.3, with our own scripts for the force constants", "known_error": "In our test of r²SCAN near 300 K on 44 crystals that are bonded in three dimensions, it lay typically 13% above single crystals' measured values and 50% above polycrystals', and one in ten was off by a factor of 2."}, "notes": ["The conductivity is a mean over directions, for the perfect lattice as it is at 0 K, whether or not that survives to this temperature.", "The force constants were fitted to the forces in 158 randomly displaced supercells, with Born charges found by perturbation theory with r²SCAN+U.", "The strongest bonds set the cubic forces' share, which says little of a loosely held atom.", "The carriers' medians are weighted by the heat that each mode carries, and that of the free path needn't be the product of the other two. These medians follow whichever modes still carry the heat, so more scattering can raise them.", "The carriers' speed along a direction is only its part that way, and the figures that name no direction are of the mean.", "Branches are counted from the lowest at each wavevector.", "The phonons' mesh has 1,089 wavevectors, and a listed mode's share of the heat is that of all its equivalent wavevectors together. The modes nearest Γ also stand for the longer waves that the mesh misses, so their shares, and those of the lowest frequencies, depend on the mesh.", "Tunnelling between branches is in the conductivity, and is left out of the shares of the heat and of the medians.", "The grains' walls are taken to scatter every phonon. The values by axis within one grain include tunnelling.", "The crystal is taken as perfectly ordered, and any mixing of its elements on one kind of site, as in a solid solution, would usually lower the conductivity, and greatly if their masses differ widely.", "Wavevectors q are in the reciprocal axes of the conventional cell.", "The values leave out spin–orbit coupling.", "The remaining notes are on the crystal's structure and ground state.", "In a compound of low-spin Fe, Co or Ni without moments, the gap in r²SCAN+U can be too wide as well as too narrow."], "structure": {"cell": {"a": 5.012, "c": 5.459}, "sites": [["Sr", "1a", 0, 0, 0], ["Ni", "1d", "1/3", "2/3", 0.5], ["Te", "1f", "2/3", "1/3", 0.5], ["O", "6l", 0.0079, 0.3811, 0.6956]], "relaxed_in": "r²SCAN+U (U = 2.4 eV on Ni)", "starting_structure": "a calculated one from the Alexandria database"}, "values": {"conductivity_W_per_m_K": 11, "conductivity_by_axis_W_per_m_K": {"a": 13, "b": 13, "c": 6.0}, "isotopically_pure_conductivity_W_per_m_K": 11, "conductivity_in_100_nm_grains_W_per_m_K": 7.0, "conductivity_by_axis_within_one_100_nm_grain_W_per_m_K": {"a": 8.6, "b": 8.6, "c": 3.9}, "frequency_below_which_heat_is_carried_in_100_nm_grains_cm-1": {"50%": 92, "90%": 249}, "percent_of_heat_by_the_lowest_three_branches_in_100_nm_grains": 67, "lattice_thermal_diffusivity_mm2_per_s": 4.6, "isochoric_heat_capacity_MJ_per_m3_K": 2.27, "heat_carriers": {"median_free_path_nm": 32, "median_speed_km_per_s": 2.9, "median_lifetime_ps": 12, "percent_of_heat_capacity_that_carries_half_the_heat": 2.4}, "heat_carriers_along_the_best_direction": {"median_speed_km_per_s": 2.4, "median_lifetime_ps": 12, "percent_of_heat_capacity_that_carries_half_the_heat": 1.5}, "heat_carriers_along_the_worst_direction": {"median_speed_km_per_s": 2.0, "median_lifetime_ps": 14, "percent_of_heat_capacity_that_carries_half_the_heat": 0.76}, "frequency_below_which_heat_is_carried_cm-1": {"50%": 79, "90%": 202}, "percent_of_heat_by_frequency_cm-1": {"0 to 50": 24, "50 to 100": 43, "100 to 150": 15, "150 to 200": 8, "200 to 250": 4, "250 to 300": 2, "300 to 350": 3, "over 350": 2}, "percent_of_heat_by_branch": {"1": 20, "2": 25, "3": 32, "4": 3, "5": 2, "6": 5, "7 to 27": 14}, "modes_that_carry_the_most_heat": [{"branch": 3, "at": "q = (1/11, 0, 0)", "equivalent_wavevectors": 6, "frequency_cm-1": 47, "speed_km_per_s": 6.7, "lifetime_ps": 65, "percent_of_heat": 9.3}, {"branch": 3, "at": "q = (1/11, 0, 1/9)", "equivalent_wavevectors": 12, "frequency_cm-1": 56, "speed_km_per_s": 6.0, "lifetime_ps": 14, "percent_of_heat": 2.9}, {"branch": 2, "at": "q = (1/11, 0, 1/9)", "equivalent_wavevectors": 12, "frequency_cm-1": 32, "speed_km_per_s": 3.4, "lifetime_ps": 38, "percent_of_heat": 2.5}, {"branch": 3, "at": "q = (0, 0, 1/9)", "equivalent_wavevectors": 2, "frequency_cm-1": 34, "speed_km_per_s": 4.9, "lifetime_ps": 84, "percent_of_heat": 2.4}, {"branch": 3, "at": "q = (1/11, 1/11, 0)", "equivalent_wavevectors": 6, "frequency_cm-1": 79, "speed_km_per_s": 6.1, "lifetime_ps": 24, "percent_of_heat": 2.2}, {"branch": 1, "at": "q = (1/11, 0, 1/9)", "equivalent_wavevectors": 12, "frequency_cm-1": 31, "speed_km_per_s": 3.5, "lifetime_ps": 26, "percent_of_heat": 1.9}, {"branch": 3, "at": "q = (2/11, 0, 1/9)", "equivalent_wavevectors": 12, "frequency_cm-1": 95, "speed_km_per_s": 5.5, "lifetime_ps": 13, "percent_of_heat": 1.7}, {"branch": 2, "at": "q = (1/11, 1/11, 0)", "equivalent_wavevectors": 6, "frequency_cm-1": 44, "speed_km_per_s": 3.6, "lifetime_ps": 44, "percent_of_heat": 1.4}], "heat_capacity_weighted_anharmonic_linewidth_percent_of_frequency": 0.75, "cubic_forces_at_classical_thermal_displacements_percent_of_harmonic": 13, "four_phonon_percent_of_heat_carrying_phonons_scattering": 5, "tunnelling_percent_of_conductivity": 1}, "ground_state": {"method": "r²SCAN+U", "program": "dft", "energy_above_hull_meV_per_atom": 5, "magnetic_order": "none"}, "notes_on_the_results": {"notes": ["The conductivity would be 5% higher without four-phonon scattering, and unchanged in the relaxation-time approximation.", "Our own correction for the longest sound waves, which phono3py's mesh samples poorly, gives 10% of the conductivity.", "By the fitted force constants, the lowest optical mode at Γ is 126 cm⁻¹, moving the atoms mostly perpendicular to c, with 76% of its kinetic energy on Sr and 11% on Te; and the lowest mode of the waves that double the cell, at L, is 63 cm⁻¹, moving the atoms mostly perpendicular to c, with 42% of its kinetic energy on Sr, 26% on Te and 23% on O. A mode can be low because its atoms are heavy, so these shares needn't show which atom is held most loosely.", "A separate calculation of its harmonic spectrum, by frozen waves, found no imaginary mode at its own wavevectors."]}, "run_times": {"this_property": ["Drawing of randomly displaced supercells: 1 s on 4 vCPUs (AMD EPYC).", "r²SCAN+U single point, 88 runs: from 8 s (45 atoms, 12 k-points) to 20 s (45 atoms, 3×3×3 k-mesh) on 16 vCPUs (AMD EPYC), summing to 17 min.", "r²SCAN+U single point, 74 runs: from 9 s (27 atoms, 12 k-points) to 29 s (36 atoms, 16 k-points) on 4 vCPUs (AMD EPYC), summing to 26 min.", "r²SCAN+U DFPT permittivity and Born charges with their ground state (9 atoms, 150 k-points, further k-points of its own for the field's response): 13 s on 16 vCPUs (AMD EPYC).", "phono3py and FourPhonon, phonon Boltzmann transport with three-phonon scattering and randomly sampled four-phonon processes, after a fit of force constants to given forces (9 atoms, 1,089 three-phonon q-points): 4.1 min on 16 vCPUs (AMD EPYC).", "Together these used 7.5 vCPU-hours."]}}